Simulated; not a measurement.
{"formula": "Mg6SeS5", "space_group": "C2/m", "property": "point defect", "of": {"defect": "interstitial H"}, "method": {"name": "r²SCAN supercell at one k-point, searched from several starting structures in PBEsol, corrected for its size, and set against HSE06's band edges", "program": "VASP 6.6.1, with our DFT code for the band edges and the permittivity, and pydefect 0.10.1 for the correction", "known_error": "This sort of defect wasn't checked systematically, but donors' levels deeper than 0.1 eV were 0.4 eV from measured ones on average, and anion vacancies' 0.6 eV; formation energies were 0.5 eV off for Schottky and Frenkel pairs, nearly all in halides, and a like calculation of neutral oxygen vacancies was 0.8 eV off."}, "notes": ["Charges from +1 to −1 were calculated, in a supercell of 48 atoms whose images lie 9.8 Å apart. There, at one mean-value k-point, away from Γ, VASP relaxed twelve defect structures with PBEsol, and then, with r²SCAN, the best at each charge that the defect held. A relaxation stops, often at its first step in the second functional, once it is predicted to gain under 4 meV more in the first or 8 meV in the second, and that gain is counted. One that runs out of steps may have up to 50 meV left. The size correction (after Kumagai and Oba) uses a static permittivity of 15.3.", "Aligned by the mean electrostatic potential, HSE06's valence-band top lies 0.41 eV below r²SCAN's, and its conduction-band bottom 0.07 eV below r²SCAN's, whose gap is 3.20 eV with the supercell's settings. Unless it is said below, a deep level stays put while those edges move, so its depth changes by that edge's shift.", "H₂ is taken as no richer than at 1000 K and 1 bar, and all else is at 0 K. Steam and hydrogen's other gaseous compounds are counted only as solids at 0 K, so in a crystal that hydrogen reduces easily the true formation energy is higher.", "Only its likeliest places were calculated, so a lower one may have been missed. Only the nearest neighbours are listed, so longer bonds may be left out. HSE06 often makes so wide a gap too narrow, by a few tenths of an eV or, in the widest, by over 2 eV, so levels may lie further from one edge or both than is given, and one just inside the true gap may be missed. The edges' error also passes into the formation energies of charged states, and of those with a shallow or localised carrier.", "The remaining notes are on the crystal's structure and ground state.", "The gap in r²SCAN is typically 20 to 30% too narrow, by our tests."], "caution": "Some of these results are doubtful; see the notes after them.", "structure": {"cell": {"a": 6.43, "b": 11.138, "c": 6.428, "beta": 109.47}, "sites": [["Mg", "4i", 0.2568, 0, 0.7463], ["Mg", "8j", 0.245, 0.3293, 0.7475], ["Se", "2a", 0, 0, 0], ["S", "2d", 0, 0.5, 0.5], ["S", "4g", 0, 0.3336, 0], ["S", "4h", 0, 0.1667, 0.5]], "relaxed_in": "r²SCAN", "starting_structure": "a calculated one from the Alexandria database"}, "values": {"host_band_gap_eV": 3.54, "stable_charges": null, "transition_levels": [{"charges": "+1/0", "above_valence_band_eV": null, "below_conduction_band_eV": null}, {"charges": "0/-1", "above_valence_band_eV": null, "below_conduction_band_eV": null}], "formation_energy_with_fermi_level_at_valence_band_top_eV": {"+1": 0.27, "0": null, "-1": 5.57}, "formation_energy_with_fermi_level_in_mid_gap_eV": null, "growth_for_these_energies": {"favours_the_defect": "most", "chemical_potentials_from_elements_at_0_K_eV": {"H": -0.71}, "in_equilibrium_with": ["H₂ gas at 1000 K and 1 bar"]}, "unpaired_electrons": {"+1": 0, "0": 1, "-1": 0}}, "ground_state": {"method": "r²SCAN", "program": "our DFT code", "energy_above_hull_meV_per_atom": 9, "magnetic_order": "none"}, "notes_on_the_results": {"notes": ["The charges' crossing (+1/−1) lies 2.65 eV above the valence-band top.", "At a charge of +1, it has 1 S at 1.40 Å. At a charge of −1, it has 4 Mg at 1.92 to 2.15 Å. At a charge of 0 the defect has the localised electron. 30% of its orbital is on one S, with 26% on one H and 17% on one Se nearby. The S's bond to H, of 1.40 Å, lengthens by 0.36 Å, and its 6 bonds to Mg, of 2.65 to 2.92 Å, change by between −0.25 and +0.26 Å. The S moves 0.29 Å relative to those neighbours.", "The following capture's numbers are only for information, and aren't settled, since the energy of one of its two charges isn't. At a charge of 0 the defect can capture a hole from the valence-band top, which frees 2.60 eV. The atoms then move, by 2.9 amu^½ Å in mass-weighted distance, and give 1.62 eV to phonons, so the emission peaks at 0.98 eV. Of that relaxation, 0.26 eV is the correction for the cell's size, mostly for the ions' polarisation beyond it. The motion and its forces are only those within the cell. By the forces that set off that motion, the phonons' mean energy is 106 meV, and so the Huang–Rhys factor is 15. That makes the band 0.97 eV wide at half its height in the cold, and 0.99 eV at 300 K. The two states' parabolas cross 0.15 eV up, which is the classical barrier to capture without light. Any error in HSE06's gap passes into these energies.", "At a charge of 0 the electron is loosely trapped. In our tests such ones came out up to 1.1 eV deeper than in HSE06, so that charge's energy and levels aren't settled. That charge may be the lowest in mid-gap, so the energy there isn't settled.", "These numbers aren't settled, and are only for information. The charges that came out stable are +1, 0 and −1. With the Fermi level at the valence-band top, the formation energy came out at 2.87 eV at a charge of 0. A localised carrier's energy is from an orbital of the distorted cell without it, and moves with its band edge from r²SCAN to HSE06. Counted from the valence-band top, the runs put the level (+1/0) at 2.60 eV and the level (0/−1) at 2.70 eV. In mid-gap the formation energy came out at 2.04 eV."]}, "run_times": {"this_property": ["Our DFT code, r²SCAN single point (12 atoms, 36 k-points): 8 s on 4 vCPUs (AMD EPYC).", "Our DFT code, HSE06 single point with band energies (12 atoms, 3×3×3 k-mesh, bands at 3 k-points): 40 s on 16 vCPUs (AMD EPYC).", "Our DFT code, r²SCAN single point with band energies (12 atoms, 100 k-points, bands at 4 k-points): 9 s on 4 vCPUs (AMD EPYC).", "Our DFT code, r²SCAN DFPT Γ-point phonons, permittivity and Born charges with their ground state (12 atoms, 36 k-points, further k-points of its own for the field's response): 37 s on 16 vCPUs (AMD EPYC).", "pydefect, finite-size charge corrections, 16 runs: 1 to 3 s each on 4 vCPUs (AMD EPYC), summing to 36 s.", "Its runs, timed or not, include those on the perfect crystal, and any on an element, but not those behind its hull of competing phases."]}}